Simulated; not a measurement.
{"formula": "Sr2TeSe", "space_group": "R3m", "property": "electric field gradients and quadrupole couplings", "method": {"name": "r²SCAN+rVV10", "program": "dft", "known_error": "In our tests on 74 crystals, 83 quadrupole couplings of various elements lay typically 10% from the measured ones, and within 25% four times in five, though small ones can be far off."}, "notes": ["The gradients are for atoms at rest. Vzz is the tensor's principal value of largest size. A coupling is the size of eQVzz/h, for the isotope's tabulated quadrupole moment Q (Stone, IAEA, INDC(NDS)-0833, 2021). A site's number counts its element's sites in the structure's order.", "Spin–orbit coupling is left out, which can move the gradients at and beside Te. In our tests it moved some heavy elements' by next to nothing, and Bi's in Bi₂Se₃ by over half.", "The remaining notes are on the crystal's structure and ground state.", "The gap in r²SCAN+rVV10 is typically 20 to 30% too narrow, by our tests.", "With spin–orbit coupling a gap in r²SCAN+rVV10 is usually too narrow, so it needn't be nearer the real one than the gap without."], "caution": "The crystal's structure or ground state is in some doubt; see the notes after the results.", "structure": {"cell": {"a": 4.475, "c": 23.44}, "sites": [["Sr", "3a", 0, 0, 0], ["Sr", "3a", 0, 0, 0.1783], ["Te", "3a", 0, 0, 0.4212], ["Se", "3a", 0, 0, 0.5907]], "relaxed_in": "r²SCAN+rVV10", "starting_structure": "a calculated one from the Alexandria database"}, "values": {"sites": {"Sr1": {"Vzz_1e21_V_per_m2": -0.56, "asymmetry": 0.0, "Vzz_axis": "along c", "isotope": "87Sr", "quadrupole_coupling_size_MHz": 4.12, "highest_NQR_line_MHz": 0.687}, "Sr2": {"Vzz_1e21_V_per_m2": -3.15, "asymmetry": 0.0, "Vzz_axis": "along c", "isotope": "87Sr", "quadrupole_coupling_size_MHz": 23.2, "highest_NQR_line_MHz": 3.87}, "Te": {"Vzz_1e21_V_per_m2": 3.78, "asymmetry": 0.0}, "Se": {"Vzz_1e21_V_per_m2": -2.77, "asymmetry": 0.0}}}, "ground_state": {"method": "r²SCAN+rVV10", "program": "dft", "energy_above_hull_meV_per_atom": 97, "magnetic_order": "none"}, "notes_on_the_results": {"notes": ["The remaining notes are on the crystal's structure and ground state.", "Another structure of this formula, one from Alexandria in space group R-3m, lies 80 meV per atom below the crystal."]}, "run_times": {"this_property": ["r²SCAN+rVV10 single point with electric field gradients (4 atoms, 338 k-points): 16 s on 4 vCPUs (Intel Xeon)."]}}